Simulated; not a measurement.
{"formula": "PrNi12B6", "space_group": "Cmc2_1", "property": "relaxed structure and formation energy", "method": {"name": "r²SCAN", "program": "our DFT code", "known_error": "On compounds of trivalent lanthanides with 4f in the core in our tests, it missed measured volumes by 1.5% and five formation enthalpies by 0.1 eV per atom on average. Its competing phases and elements may have used any of our builds. Put on one zero, their energies agreed within 0.13 meV per atom in nine of ten, but about one magnetic run in fifty ended in another state."}, "notes": ["A learned potential took the relaxation's first steps, and DFT finished it. No distortion of lower symmetry was looked for, except any that an order of spins or orbitals brings, so the crystal may be unstable against one.", "The hull is built from a list of measured and predicted phases of these elements, in the same method. Most of those were relaxed by a learned potential and then loosely by DFT, which in a few left the potential's cell as it was.", "The states at the Fermi level are averaged over about 0.1 eV.", "A label such as Ni1 counts that element's sites, in the structure's order.", "The formation energy is relative to double hcp Pr, ferromagnetic fcc Ni and α-rhombohedral B.", "Pr is calculated as trivalent, with its 4f electrons held in the core, so their moment and levels are left out. Its PAW file is pslibrary's, regenerated with an added f projector that was set by agreement with VASP.", "Holding 4f in the core leaves false steps in formation energy from one lanthanide to the next. The energy above the hull mostly cancels these steps. A frozen 4f shell overstates the lanthanides' contraction."], "caution": "Some of these results are doubtful; see the notes after them.", "structure": {"cell": {"a": 9.519, "b": 7.34, "c": 10.978}, "sites": [["Pr", "4a", 0, 0.1672, -0.0007], ["Ni", "4a", 0, 0.224, 0.3984], ["Ni", "4a", 0, 0.4294, 0.583], ["Ni", "8b", 0.1325, 0.3427, 0.2242], ["Ni", "8b", 0.1328, 0.3276, 0.7632], ["Ni", "8b", 0.1333, 0.0136, 0.2425], ["Ni", "8b", 0.1819, 0.1879, 0.5615], ["Ni", "8b", 0.1904, 0.4656, 0.4314], ["B", "4a", 0, 0.1637, 0.6658], ["B", "4a", 0, 0.487, 0.3378], ["B", "8b", 0.2058, 0.1918, 0.3771], ["B", "8b", 0.2136, 0.4625, 0.6125]], "relaxed_in": "r²SCAN", "before_relaxation": {"source": "a calculated one from the Materials Project", "space_group": "Cmc2_1", "cell": {"a": 9.507, "b": 7.336, "c": 10.989}, "sites": [["Pr", "4a", 0, 0.167, 0], ["Ni", "4a", 0, 0.2235, 0.3992], ["Ni", "4a", 0, 0.4305, 0.5824], ["Ni", "8b", 0.1321, 0.3424, 0.2242], ["Ni", "8b", 0.1327, 0.3281, 0.7633], ["Ni", "8b", 0.1337, 0.0131, 0.2428], ["Ni", "8b", 0.1818, 0.1888, 0.5613], ["Ni", "8b", 0.1907, 0.4661, 0.4314], ["B", "4a", 0, 0.1638, 0.6656], ["B", "4a", 0, 0.4873, 0.3388], ["B", "8b", 0.206, 0.1926, 0.3767], ["B", "8b", 0.2139, 0.4629, 0.6128]]}}, "values": {"formation_energy_eV_per_atom": -0.401, "energy_above_hull_meV_per_atom": 0, "band_gap_eV": 0.0, "states_at_fermi_level_per_eV_per_atom": 0.45, "unenhanced_sommerfeld_coefficient_mJ_per_K2_per_mol_of_atoms": 1.05, "density_g_per_cm3": 7.88, "volume_Å3_per_atom": 10.09, "magnetic_order_without_4f_moments": "none", "dimensions_of_bonding": 3, "is_polar": true, "nearest_neighbours_Å": {"Ni–B": 1.99, "Pr–B": 3.04}, "neighbours": {"Pr": "6 B at 3.04 to 3.27 Å and 18 Ni at 3.06 to 3.36 Å [4 more B at 3.55 to 3.61 Å]", "Ni1": "3 B (2 at 1.99 and 1 at 2.04 Å), 9 Ni at 2.45 to 2.63 Å and 1 Pr at 3.08 Å", "Ni2 and Ni3": "3 B at 2.04 to 2.15 Å, 9 Ni at 2.42 to 2.61 Å and 1 Pr at 3.06 to 3.10 Å [more B from 2.72 Å]", "Ni4": "4 B at 1.99 to 2.08 Å, 8 Ni at 2.45 to 2.60 Å and 1 Pr at 3.12 Å", "Ni5": "3 B (1 at 2.00, 1 at 2.05 and 1 at 2.09 Å), 8 Ni at 2.42 to 2.69 Å and 2 Pr at 3.16 and 3.36 Å", "Ni6 and Ni7": "4 B at 2.00 to 2.11 Å, 7 Ni at 2.45 to 2.69 Å and 2 Pr at 3.19 to 3.33 Å [more Ni from 3.30 Å]", "B1, B2, B3 and B4": "7 Ni at 1.99 to 2.15 Å and 1 Pr at 3.04 to 3.27 Å"}, "lowest_mixture_of_other_formulas": [{"formula": "Ni2B", "space_group": "I4/mcm", "share_of_atoms": 0.699, "formation_energy_eV_per_atom": -0.288, "structure_is_from": "the Materials Project"}, {"formula": "Pr2Ni5B4", "space_group": "C2/m", "share_of_atoms": 0.165, "formation_energy_eV_per_atom": -0.465, "structure_is_from": "the Materials Project"}, {"formula": "PrNi4B", "space_group": "P6/mmm", "share_of_atoms": 0.135, "formation_energy_eV_per_atom": -0.37, "structure_is_from": "the Materials Project"}], "energy_above_that_mixture_meV_per_atom": -73}, "notes_on_the_results": {"notes": ["Another structure of this formula, one built by analogy with a form of GdNi₁₂B₆, in space group R-3m, lies 4 meV per atom above the crystal, which counts as a tie, and has nearly the same volume.", "The relaxed crystal is itself among the listed phases, one from the Materials Project, and the Materials Project or the COD lists a sample in its space group.", "No lower state came from starting with parallel or opposed spins."]}, "run_times": {"relaxation_and_ground_state": ["The learned potential PET-OMat, first guess at the structure, which DFT may not use (38 atoms): 7 s on 4 vCPUs (AMD EPYC).", "Our DFT code, r²SCAN single point, 16 runs: from 15 s (38 atoms, 96 k-points, light settings) to 97 s (38 atoms, 96 k-points, spin-polarised, light settings) on 16 vCPUs, summing to 14 min.", "Our DFT code, r²SCAN relaxation (38 atoms, 108 k-points, 5 steps): 37 s on 16 vCPUs (AMD EPYC).", "Our DFT code, r²SCAN single point with band energies (38 atoms, 144 k-points, bands at 129 k-points): 57 s on 16 vCPUs (AMD EPYC).", "Together these used 4.1 vCPU-hours."]}}